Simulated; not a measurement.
{"formula": "(CO2)(Cl2)", "space_group": "C2/m", "property": "relaxed structure and formation energy", "method": {"name": "r²SCAN+rVV10", "program": "dft", "known_error": "On crystals of molecules or chains in our tests, it missed measured formation enthalpies by 0.07 eV per atom and volumes by 3% on average. Its competing phases and elements may have used any of our builds. Put on one zero, their energies agreed within 0.13 meV per atom in nine of ten, but about one magnetic run in fifty ended in another state."}, "notes": ["The hull is built from a list of measured and predicted phases of these elements, in the same method. Most of those were relaxed by a learned potential and then loosely by DFT, which in a few left the potential's cell as it was.", "The cohesive energy is relative to free atoms, and not to free molecules.", "The formation energy is relative to graphite, O₂ molecules and Cl₂ molecules.", "Our list of phases has no other structure of this formula, so none was compared.", "In a crystal of molecules, the gap in r²SCAN+rVV10 was typically 35 to 45% narrower than by G₀W₀ in our tests."], "values": {"formation_energy_eV_per_atom": -0.886, "energy_above_hull_meV_per_atom": 27, "cohesive_energy_eV_per_atom": 4.09, "band_gap_eV": 3.26, "gap_is_direct": false, "least_direct_gap_eV": 3.44, "density_g_per_cm3": 1.97, "volume_Å3_per_atom": 19.41, "magnetic_order": "none", "dimensions_of_bonding": 0, "is_polar": false, "nearest_neighbours_Å": {"C–O": 1.16, "Cl–Cl": 1.99}, "neighbours": {"C": "2 O at 1.16 Å (180° apart)", "O": "1 C at 1.16 Å", "Cl": "1 Cl at 1.99 Å"}, "lowest_mixture_of_other_formulas": [{"formula": "CO2", "space_group": "Pa-3", "share_of_atoms": 0.6, "formation_energy_eV_per_atom": -1.384, "structure_is_from": "the Materials Project"}, {"formula": "Cl2", "space_group": "Cmce", "share_of_atoms": 0.4, "formation_energy_eV_per_atom": -0.207, "structure_is_from": "the Materials Project"}], "energy_above_that_mixture_meV_per_atom": 27}, "structure": {"cell": {"a": 4.776, "b": 5.78, "c": 7.424, "beta": 108.72}, "sites": [["C", "2a", 0, 0, 0], ["O", "4i", 0.1666, 0, 0.9155], ["Cl", "4i", 0.4272, 0, 0.6115]], "relaxed_in": "r²SCAN+rVV10", "before_relaxation": {"source": "a calculated one from the Alexandria database", "space_group": "C2/m", "cell": {"a": 5.203, "b": 6.685, "c": 7.709, "beta": 108.08}, "sites": [["C", "2a", 0, 0, 0], ["O", "4i", 0.1522, 0, 0.9147], ["Cl", "4i", 0.4128, 0, 0.5983]]}}, "notes_on_the_results": {"notes": ["DFT reaches this structure both by itself and after a learned potential has taken the relaxation's first steps. No distortion of lower symmetry was looked for, except any that an order of spins or orbitals brings, so the crystal may be unstable against one.", "The strongest bonds, judged by their lengths, form separate CO₂ and Cl₂ groups, and the shortest contact between those is O–Cl at 2.91 Å.", "No moments survive from a start with parallel spins.", "The band gap is indirect, from a point near k = (0.48, 0.17, 0.06) to the zone-boundary point k = (0, 1, 0.5). The least direct gap lies at a point near k = (0.53, 0.31, 0.03). Here k is in the reciprocal axes of the conventional cell."]}, "run_times": {"relaxation_and_ground_state": ["The learned potential PET-MAD, first guess at the structure, which DFT may not use (5 atoms): 16 s on 4 vCPUs (AMD EPYC).", "r²SCAN+rVV10 single point, 2 runs (5 atoms, spin-polarised): 6 s (96 k-points) and 6 s (75 k-points) on 4 vCPUs (Intel Xeon).", "r²SCAN+rVV10 relaxation, 4 runs (5 atoms): from 5 s (96 k-points, 2 steps) to 19 s (96 k-points, 9 steps) on 4 vCPUs (Intel Xeon), summing to 44 s.", "r²SCAN+rVV10 relaxation (5 atoms, 384 k-points, 2 steps): 4 s on 16 vCPUs (Intel Xeon).", "r²SCAN+rVV10 single point with band energies, 2 runs (5 atoms, 96 k-points): 8 s (bands at 44 k-points) and 12 s (bands at 165 k-points) on 4 vCPUs (Intel Xeon).", "Together these used 7.2 vCPU-minutes."]}}